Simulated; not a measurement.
{"formula": "Tl2TeBr6", "space_group": "P4/mnc", "property": "relaxed structure and ground state", "method": {"name": "rVV10", "program": "VASP 6.6.1", "in_general": "The crystal is relaxed with density functional theory in VASP, a plane-wave PAW code, using rVV10, a nonlocal van der Waals functional, with spin. DFT starts from a learned potential's guess (PET-MAD or PET-OMat) where that lies near the starting structure, and from the starting structure too where the guess goes far. A few collinear magnetic orders are tried wherever a moment survives, and the relaxation keeps the starting symmetry unless such an order lowers it. All this is at 0 K, for perfectly ordered crystals, without zero-point energy, spin–orbit coupling or a Hubbard U. VASP gives the energies, forces and stresses, and our own optimiser moves the atoms and the cell, with the stress corrected for the finite cutoff.", "caveats": ["Spin–orbit coupling, which is left out, may narrow this gap. In our tests on 202 insulators with thallium, pooled over methods from PBE and r²SCAN to hybrids and G₀W₀, it took 0.15 eV off the gap in the median, and up to 1.0."]}, "values": {"volume_Å3_per_atom": 33.25, "density_g_per_cm3": 5.64, "formation_energy_eV_per_atom": -0.609, "band_gap_eV": 1.84, "least_direct_gap_eV": 2.04, "magnetic_order": "none"}, "structure": {"cell": {"a": 7.317, "c": 11.179}, "sites": [["Tl", "4d", 0, 0.5, 0.25], ["Te", "2a", 0, 0, 0], ["Br", "4e", 0, 0, 0.2484], ["Br", "8h", 0.2058, 0.3161, 0]], "relaxed_in": "rVV10", "starting_structure": "a measured one from the Crystallography Open Database", "before_relaxation": {"space_group": "P4/mnc", "cell": {"a": 7.468, "c": 10.682}, "sites": [["Tl", "4d", 0, 0.5, 0.25], ["Te", "2a", 0, 0, 0], ["Br", "4e", 0, 0, 0.255], ["Br", "8h", 0.2292, 0.2883, 0]]}}, "measured": ["Measured at an unlisted temperature: a = 7.468 Å and c = 10.682 Å (Journal of Alloys and Compounds 367, 115, 2004; COD 1533512). The relaxed volume is 0.5% larger. In the measured cell, the relaxed fractional coordinates put every atom within 0.28 Å of its measured place."], "notes_on_the_results": {"notes": ["Relaxed Tl₂TeBr₆: space group P4/mnc, 18 atoms in the primitive cell, 33.25 Å³ per atom, 5.64 g/cm³", "Neighbours: Tl has 8 Br (4 at 3.45 and 4 at 3.66 Å) [distorted TlBr₈ cube; 4 more Br at 4.22 Å]. Te has 6 Br (4 at 2.76 and 2 at 2.78 Å) [TeBr₆ octahedron]. Br1 has 1 Te at 2.78 Å and 4 Tl at 3.66 Å. Br2 has 1 Te at 2.76 Å and 2 Tl at 3.45 Å.", "DFT ends in this structure both from the starting structure and from a learned potential's guess.", "Formation energy: −0.609 eV per atom, from hcp Tl (space group P6_3/mmc), trigonal Te (space group P3_121) and solid Br₂ (space group Cmce).", "Magnetism: no moments survive from a start with parallel spins.", "Band gap (rVV10): 1.84 eV, indirect, from M to R. The least direct gap is 2.04 eV, at R. Spin–orbit coupling, which is left out, may narrow this gap. In our tests on 202 insulators with thallium, pooled over methods from PBE and r²SCAN to hybrids and G₀W₀, it took 0.15 eV off the gap in the median, and up to 1.0."]}, "run_times": {"this_calculation": ["VASP, rVV10 single point, 2 runs (18 atoms, 8 k-points, spin-polarised, light settings): 83 s to 1.8 min each on 32 vCPUs (AMD EPYC).", "The learned potential PET-OMat, finite-difference Hessian to precondition DFT's relaxation, 3 runs (18 atoms): 8 to 11 s each on 4 vCPUs (AMD EPYC), summing to 27 s.", "VASP, rVV10 relaxation, 3 runs (18 atoms): from 3.3 min (36 k-points, 3 steps) to 4.6 min (8 k-points, 6 steps) on 32 vCPUs (AMD EPYC), summing to 12 min.", "VASP, rVV10 single point with band energies (18 atoms, 16 k-points, bands at 83 k-points): 5.9 min on 32 vCPUs (AMD EPYC).", "Together these used 11 vCPU-hours."]}}